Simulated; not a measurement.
{"formula": "FeScO3", "space_group": "P6_3/mmc", "property": "infrared spectrum", "method": {"name": "r²SCAN+U (U = 2.5 eV on Fe), from the harmonic vibrations at Γ and the Born charges, with those charges from Berry phases, and with the electronic permittivity in HSE06", "program": "dft", "known_error": "In our tests of r²SCAN on 200 measured infrared and Raman lines of 41 crystals, half of the frequencies were within 1.6% and nine in ten within 7%, soft ones worst, but no intensity was compared with a measurement; none of those tests was on a magnet."}, "notes": ["In our tests HSE06's electronic permittivity was 5% below the measured one in MnO, and 7 to 25% below PBEsol+U's in four oxides.", "By symmetry, the optical modes are A1g + E1g + 3E2g, seen in Raman spectra alone; 3A2u + 3E1u, seen in infrared spectra alone; and 3B1g + 2B2u + 2E2u, seen in neither.", "Only a few kinds of bond are examined in naming a mode's motion, so it may also stretch others.", "The magnetic order has less symmetry than the atoms, and the modes are averaged over its domains, so any splitting that it causes is left out.", "The lines are at their harmonic, transverse frequencies. Stability away from Γ wasn't calculated. Intensities are areas, averaged over directions and for a mole of the formula as it's written. A relative one has the largest as 100, and is null where symmetry forbids the line. Brackets give the direction of the field that is absorbed. Only the main shares of the kinetic energy are given.", "The remaining notes are on the crystal's structure and ground state.", "Another structure of this formula, one from the Materials Project in space group P6_3cm, lies 10 meV per atom below the crystal.", "In our tests on oxides, the gap in r²SCAN with a U missed measured ones by 0.5 eV on average, and was about as often too wide as too narrow.", "r²SCAN+U can choose the wrong magnetic order, or give one to a crystal that really has none."], "caution": "The crystal's structure or ground state is in some doubt; see the notes after the results.", "values": {"infrared_active_lines": 6, "strongest_line_cm-1": 319, "its_intensity_km_per_mol": 2475, "total_intensity_km_per_mol": 5182, "highest_polar_longitudinal_frequency_cm-1": 721, "lines": [{"frequency_cm-1": 111, "symmetry": "E2g", "relative_intensity": null, "raman_active": true, "kinetic_energy": "Fe 81%, O 19%"}, {"frequency_cm-1": 113, "symmetry": "E2u", "relative_intensity": null, "raman_active": false, "kinetic_energy": "Sc 75%, O 25%"}, {"frequency_cm-1": 149, "symmetry": "E1u (⊥ c)", "relative_intensity": 0, "raman_active": false, "kinetic_energy": "Sc 45%, Fe 42%"}, {"frequency_cm-1": 163, "symmetry": "A2u (∥ c)", "relative_intensity": 35, "raman_active": false, "kinetic_energy": "O 66%, Sc 33%"}, {"frequency_cm-1": 180, "symmetry": "B1g", "relative_intensity": null, "raman_active": false, "kinetic_energy": "Fe 58%, O 42%"}, {"frequency_cm-1": 221, "symmetry": "B2u", "relative_intensity": null, "raman_active": false, "kinetic_energy": "Sc 81%, O 19%"}, {"frequency_cm-1": 319, "symmetry": "E1u (⊥ c)", "relative_intensity": 100, "raman_active": false, "kinetic_energy": "O 71%, Sc 25%"}, {"frequency_cm-1": 322, "symmetry": "E2u", "relative_intensity": null, "raman_active": false, "kinetic_energy": "O 75%, Sc 25%"}, {"frequency_cm-1": 340, "symmetry": "A2u (∥ c)", "relative_intensity": 17, "raman_active": false, "kinetic_energy": "Fe 61%, Sc 22%, O 18%", "motion": "stretches Fe–O"}, {"frequency_cm-1": 404, "symmetry": "B1g", "relative_intensity": null, "raman_active": false, "kinetic_energy": "O 70%, Fe 30%"}, {"frequency_cm-1": 406, "symmetry": "E2g", "relative_intensity": null, "raman_active": true, "kinetic_energy": "O 98%"}, {"frequency_cm-1": 411, "symmetry": "E1g", "relative_intensity": null, "raman_active": true, "kinetic_energy": "O 100%"}, {"frequency_cm-1": 507, "symmetry": "A2u (∥ c)", "relative_intensity": 22, "raman_active": false, "kinetic_energy": "O 84%, Sc 15%"}, {"frequency_cm-1": 578, "symmetry": "E1u (⊥ c)", "relative_intensity": 34, "raman_active": false, "kinetic_energy": "O 83%, Fe 17%", "motion": "stretches Fe–O"}, {"frequency_cm-1": 579, "symmetry": "E2g", "relative_intensity": null, "raman_active": true, "kinetic_energy": "O 83%, Fe 17%", "motion": "stretches Fe–O"}, {"frequency_cm-1": 638, "symmetry": "A1g", "relative_intensity": null, "raman_active": true, "kinetic_energy": "O 100%", "motion": "stretches Fe–O"}, {"frequency_cm-1": 656, "symmetry": "B2u", "relative_intensity": null, "raman_active": false, "kinetic_energy": "O 81%, Sc 19%", "motion": "stretches Fe–O"}, {"frequency_cm-1": 677, "symmetry": "B1g", "relative_intensity": null, "raman_active": false, "kinetic_energy": "O 87%", "motion": "stretches Fe–O"}]}, "structure": {"cell": {"a": 3.309, "c": 11.898}, "sites": [["Fe", "2c", "1/3", "2/3", 0.25], ["Sc", "2a", 0, 0, 0], ["O", "2b", 0, 0, 0.25], ["O", "4f", "1/3", "2/3", 0.0823]], "relaxed_in": "r²SCAN+U (U = 2.5 eV on Fe)", "starting_structure": "a calculated one from the Alexandria database"}, "ground_state": {"method": "r²SCAN+U", "program": "dft", "energy_above_hull_meV_per_atom": 33, "magnetic_order": "antiferromagnetic"}, "notes_on_the_results": {"notes": ["The Born charges, as means over directions and each element's atoms, are 3.49 for Fe, 3.98 for Sc and −2.49 for O. A line's dipole needn't follow from the mean Born charges, since their principal values run from −3.04 to −1.54 for O.", "The remaining notes are on the crystal's structure and ground state.", "A non-collinear magnetic order, of which none was calculated, is likely to be lower.", "In its magnetic order, a distortion shifts atoms by up to 0.02 Å, which is averaged out in the structure that is given."]}, "run_times": {"this_property": ["r²SCAN+U finite-difference Γ-point phonons with their ground state (40 atoms, 36 k-points, spin-polarised): 11 min on 16 vCPUs (AMD EPYC).", "r²SCAN+U single point with Berry-phase polarisation, 18 runs (40 atoms, 75 k-points, spin-polarised): 40 s to 4.2 min each on 16 vCPUs, summing to 31 min.", "HSE06 single point (40 atoms, 12 k-points, spin-polarised): 4.2 min on 16 vCPUs (Intel Xeon).", "HSE06 DFPT permittivity and Born charges with their ground state (40 atoms, 12 k-points, further k-points of its own for the field's response, spin-polarised): 13 min on 32 vCPUs (Intel Xeon).", "Together these used 19 vCPU-hours."]}}